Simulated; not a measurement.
{"formula": "Zr3Fe2Si4", "space_group": "C2/m", "property": "electric field gradients and quadrupole couplings", "method": {"name": "r²SCAN", "program": "dft", "known_error": "In our tests on 74 crystals, none a known magnet or with a U, 83 quadrupole couplings lay typically 10% from the measured ones, but small ones can be far off, and in four salts with nearly degenerate d orbitals Fe's Mössbauer splittings were mostly 1.6 to 3 times too large."}, "notes": ["The gradients are for atoms at rest. Vzz is the tensor's principal value of largest size. A coupling is the size of eQVzz/h, for the isotope's tabulated quadrupole moment Q (Stone, IAEA, INDC(NDS)-0833, 2021). A site's number counts its element's sites in the structure's order.", "The gradients are those of the magnetic state, whose order, uneven filling of the orbitals or slight distortion can give a site a gradient or an asymmetry that the structure's symmetry forbids. Where it makes a site's atoms differ, the largest is given. An NQR line leaves out the hyperfine field of that order, which would split it.", "The remaining notes are on the crystal's structure and ground state.", "r²SCAN puts the magnetic metals Cr, Fe and Co too low in energy beside many of their compounds, so one that has been made can seem unstable, most of all where that element is among its competing phases.", "r²SCAN can give a metal moments that are too large, or that the real one lacks, and can choose the wrong order."], "caution": "Some of these results are doubtful; see the notes after them.", "structure": {"cell": {"a": 9.853, "b": 3.949, "c": 7.617, "beta": 108.64}, "sites": [["Zr", "2a", 0, 0, 0], ["Zr", "4i", 0.3712, 0, 0.3068], ["Fe", "4i", 0.3167, 0, 0.6438], ["Si", "4i", 0.0913, 0, 0.4076], ["Si", "4i", 0.2838, 0, 0.9265]], "relaxed_in": "r²SCAN", "starting_structure": "a calculated one from the Alexandria database"}, "values": {"sites": {"Zr1": {"Vzz_1e21_V_per_m2": 2.09, "asymmetry": 0.98, "isotope": "91Zr", "quadrupole_coupling_size_MHz": 8.89, "highest_NQR_line_MHz": 2.36}, "Zr2": {"Vzz_1e21_V_per_m2": 3.75, "asymmetry": 0.34, "Vzz_axis": "at 87° to its shortest bond (to Si)", "isotope": "91Zr", "quadrupole_coupling_size_MHz": 16.0, "highest_NQR_line_MHz": 4.69}, "Fe": {"Vzz_1e21_V_per_m2": 4.14, "asymmetry": 0.28}, "Si1": {"Vzz_1e21_V_per_m2": -3.62, "asymmetry": 0.8}, "Si2": {"Vzz_1e21_V_per_m2": -3.37, "asymmetry": 0.38}}}, "ground_state": {"method": "r²SCAN", "program": "dft", "energy_above_hull_meV_per_atom": 44, "magnetic_order": "antiferromagnetic"}, "notes_on_the_results": {"notes": ["At Fe, Si1 and Si2, a coarser mesh of k-points may change the gradient by up to a quarter, or by 0.04 × 10²¹ V/m² where it is small.", "Where the asymmetry is near 1, Vzz's sign and axis say little.", "The remaining notes are on the crystal's structure and ground state.", "In its magnetic order, a distortion strains the crystal by up to 0.2% and shifts atoms by up to 0.02 Å, which is averaged out in the structure that is given."]}, "run_times": {"this_property": ["r²SCAN single point with electric field gradients, 2 runs (18 atoms, spin-polarised): 3.7 min (384 k-points) and 4.5 min (672 k-points) on 16 vCPUs (AMD EPYC)."]}}